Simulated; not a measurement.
{"formula": "Sc6FeAs2", "space_group": "P-62m", "property": "relaxed structure and formation energy", "method": {"name": "r²SCAN", "program": "dft", "known_error": "On magnetic metals in our tests, it missed measured formation enthalpies by 0.08 eV per atom and volumes by 2% on average. Its competing phases and elements may have used one too. Put on one zero, their energies agreed within 0.13 meV per atom in nine of ten, but about one magnetic run in fifty ended in another state."}, "notes": ["A learned potential took the relaxation's first steps, and DFT finished it. No distortion of lower symmetry was looked for, except any that an order of spins or orbitals brings, so the crystal may be unstable against one.", "The hull is built from a list of measured and predicted phases of these elements, in the same method. Most of those were relaxed by a learned potential and then loosely by DFT, which in a few left the potential's cell as it was.", "In our tests the cohesive energies of 22 transition metals missed by 0.4 eV per atom on average, and a compound carries its elements' errors in proportion.", "The states at the Fermi level are averaged over about 0.1 eV.", "A label such as Sc1 counts that element's sites, in the structure's order.", "Our list of phases has no other structure of this formula, so none was compared.", "r²SCAN puts the magnetic metals Cr, Fe and Co too low in energy beside many of their compounds, so one that has been made can seem unstable, most of all where that element is among its competing phases. In our tests, the formation energies of CoSb, Co₂P, Zr₂Co, HfCo₂, FeGe, FeSi and Cr₃Si lay about 0.1 to 0.2 eV per atom above measured ones, but those of Pt's alloys with Cr or Fe (CrPt₃, FePt, FePt₃ and Fe₃Pt) lay about as far below.", "r²SCAN can give a metal moments that are too large, or that the real one lacks, and can choose the wrong order."], "values": {"formation_energy_eV_per_atom": -0.742, "energy_above_hull_meV_per_atom": 23, "cohesive_energy_eV_per_atom": 4.58, "band_gap_eV": 0.0, "states_at_fermi_level_per_eV_per_atom": 0.77, "unenhanced_sommerfeld_coefficient_mJ_per_K2_per_mol_of_atoms": 1.82, "density_g_per_cm3": 4.39, "volume_Å3_per_atom": 19.97, "magnetic_order": "ferromagnetic", "kind_of_order_is_decided_in_this_method": true, "net_moment_μB_per_formula_unit": 0.57, "dimensions_of_bonding": 3, "is_polar": false, "nearest_neighbours_Å": {"Sc–Fe": 2.64, "Sc–As": 2.82}, "neighbours": {"Sc1": "1 Fe at 2.94 Å, 4 As at 2.95 Å and 6 Sc (4 at 3.22 and 2 at 3.23 Å)", "Sc2": "2 Fe at 2.64 Å, 2 As at 2.82 Å and 8 Sc (2 at 3.11, 4 at 3.22 and 2 at 3.23 Å)", "Fe": "9 Sc (6 at 2.64 and 3 at 2.94 Å) [tricapped trigonal prism]", "As": "9 Sc (3 at 2.82 and 6 at 2.95 Å)"}, "shortest_distances_of_other_pairs_Å": {"Fe–Fe": 3.88}, "lowest_mixture_of_other_formulas": [{"formula": "Sc7As3", "space_group": "I4/mcm", "share_of_atoms": 0.741, "formation_energy_eV_per_atom": -0.996, "structure_is_from": "the Materials Project"}, {"formula": "ScFe2", "space_group": "Fd-3m", "share_of_atoms": 0.167, "formation_energy_eV_per_atom": -0.164, "structure_is_from": "the Materials Project"}, {"formula": "Sc", "share_of_atoms": 0.093}], "energy_above_that_mixture_meV_per_atom": 23}, "structure": {"cell": {"a": 7.317, "c": 3.876}, "sites": [["Sc", "3f", 0.4022, 0, 0], ["Sc", "3g", 0.7546, 0, 0.5], ["Fe", "1a", 0, 0, 0], ["As", "2d", "1/3", "2/3", 0.5]], "relaxed_in": "r²SCAN", "before_relaxation": {"source": "a calculated one, made by putting other elements into a structure from the Materials Project or the Crystallography Open Database and relaxing it with the learned potential PET-OMat", "space_group": "P-62m", "cell": {"a": 7.287, "c": 3.882}, "sites": [["Sc", "3f", 0.4038, 0, 0], ["Sc", "3g", 0.7575, 0, 0.5], ["Fe", "1a", 0, 0, 0], ["As", "2d", "1/3", "2/3", 0.5]]}}, "notes_on_the_results": {"notes": ["Through its 4 As, Sc1 shares edges with 8 Sc, and corners with 16 Sc (Sc–As–Sc 68 to 139°). Through its 2 As, Sc2 shares edges with 2 Sc, and corners with 12 Sc (Sc–As–Sc 68 to 139°). That count leaves out Fe.", "The formation energy is relative to hcp Sc (ferromagnetic in r²SCAN, unlike the real metal; the moments lower that metal by about 40 meV per Sc atom), ferromagnetic bcc Fe and black As (not its usual form).", "The relaxed crystal is itself among the listed phases, one built by analogy with a form of Sc₆FeSb₂."]}, "run_times": {"relaxation_and_ground_state": ["The learned potential PET-OMat, first guess at the structure, which DFT may not use (9 atoms): 7 s on 4 vCPUs (AMD EPYC).", "r²SCAN single point, 12 runs: from 13 s (9 atoms, 96 k-points, spin-polarised) to 3.0 min (18 atoms, 180 k-points, spin-polarised, light settings) on 4 vCPUs, summing to 12 min.", "r²SCAN single point, 6 runs (spin-polarised): from 14 s (18 atoms, 5×5×5 k-mesh, light settings) to 2.7 min (18 atoms, 384 k-points) on 16 vCPUs, summing to 9.4 min.", "r²SCAN relaxation, 3 runs (spin-polarised, 6 steps): from 15 s (9 atoms, 250 k-points) to 2.2 min (36 atoms, 75 k-points) on 16 vCPUs (AMD EPYC), summing to 3.8 min.", "r²SCAN single point with band energies (9 atoms, 768 k-points, bands at 128 k-points, spin-polarised): 1.8 min on 4 vCPUs (Intel Xeon 6975P-C).", "Together these used 4.4 vCPU-hours."]}}